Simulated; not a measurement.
{"formula": "In2SnS4", "space_group": "Cmcm", "property": "refractive index and optical absorption", "method": {"name": "r²SCAN by independent particles, moved to HSE06's gap, without excitons, local fields, phonons or spin–orbit coupling", "program": "dft", "known_error": "In our tests on 54 crystals with direct gaps over 1.2 eV, it missed the refractive index measured below the gap by 3% on average, while Abbe numbers were about a quarter too high, and absorption near the edge was often only half the measured."}, "caution": "The crystal's structure or ground state is in some doubt; see the notes after the results.", "structure": {"cell": {"a": 3.887, "b": 12.636, "c": 12.692}, "sites": [["In", "8f", 0, 0.3586, 0.0647], ["Sn", "4c", 0, 0.0958, 0.25], ["S", "4a", 0, 0, 0], ["S", "4c", 0, 0.447, 0.25], ["S", "8f", 0, 0.2706, 0.6166]], "relaxed_in": "r²SCAN", "starting_structure": "a calculated one from the Alexandria database"}, "values": {"refractive_index_at_long_wavelengths": 3.22, "electronic_permittivity": 10.4, "refractive_index_at_589_nm": 3.88, "refractive_index_at_589_nm_by_polarisation": {"along a": 4.35, "along b": 3.51, "along c": 3.81}, "birefringence_at_long_wavelengths": 0.037, "birefringence_at_589_nm": 0.846, "abbe_number": null, "onset_of_direct_absorption_at_1_per_μm_eV": 1.6, "onset_above_band_gap_eV": 0.94, "onset_of_direct_absorption_at_10_per_μm_eV": 1.91, "direct_absorption_at_589_nm_per_μm": 17, "efficiency_of_an_ideal_solar_cell_0.5_μm_thick_by_direct_absorption_percent": 9.1}, "ground_state": {"method": "r²SCAN", "program": "dft", "energy_above_hull_meV_per_atom": 50, "magnetic_order": "none"}, "notes_on_the_results": {"notes": ["Every transition is moved up by 0.31 eV, which makes the least direct gap 1.39 eV, as in HSE06. The band gap in HSE06 is 0.66 eV, and without phonons nothing is absorbed between the two.", "The transition across r²SCAN's least direct gap, at Γ, is weak: its Kane energy 2|p|²/m is 0.04 eV, as a mean over polarisations (0.00 along a, 0.13 along b and 0.00 along c). The first transition at that point whose mean Kane energy is 1 eV or more lies 1.34 eV higher.", "Some polarisation reaches 1 per μm at 1.58 eV, and at 1.88 eV all of them do, a spread of 0.30 eV. By axis, it is first reached at 1.88 eV along a, 1.64 eV along b and 1.58 eV along c.", "Up to 8 eV, the mean ε₂, smoothed by 0.1 eV, has a peak of 16 at 4.9 eV.", "Light of 589 nm lies above the direct gap, so the index there is the real part of a complex one, which we haven't tested and which can change fast with the wavelength. The mean index doesn't rise from 656 nm to 486, where it is 3.95 and 3.53, so it has no Abbe number.", "Sunlight (AM1.5G) offers 61.1 mA/cm² above the band gap of 0.66 eV, of which a film 500 nm thick on a mirror, with no reflection at its front, absorbs 26.9 by direct transitions. With only the radiative loss of a perfect absorber with that gap, a film's efficiency would be 9.1%. With so indirect a gap a real film also absorbs with a phonon's help, as silicon does, and could be far more efficient.", "The onsets share the error of HSE06's gap. In our tests on 27 semiconductors to which it gave under 1 eV, HSE06 missed the measured gap by 0.2 eV on average.", "The remaining notes are on the crystal's structure and ground state.", "Another structure of this formula, one built by analogy with a form of PbIn₂S₄, in space group Pnma, lies 28 meV per atom below the crystal.", "In r²SCAN, a gap as narrow as this crystal's is often half the real one, or less."]}, "run_times": {"this_property": ["HSE06 single point with band energies (14 atoms, 96 k-points, bands at 4 k-points): 31 s on 32 vCPUs (AMD EPYC).", "r²SCAN single point with independent-particle optics (14 atoms, 96 k-points, 123 bands, k·p interpolation between the k-points): 76 s on 4 vCPUs (AMD EPYC).", "r²SCAN single point with independent-particle optics (14 atoms, 96 k-points, 1 k-point for the optics, 21 empty bands): 25 s on 4 vCPUs (AMD EPYC).", "Together these used 23 vCPU-minutes."]}}